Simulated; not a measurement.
{"formula": "Sr4Ca3Zn2", "space_group": "C2/m", "property": "plasma frequency and Fermi velocity", "method": {"name": "r²SCAN", "program": "The DFT code and BoltzTraP2 26.3.1", "known_error": "In our tests on 28 metals, its plasma frequencies missed the measured ones by 13% in the median and were mostly too high, most of all in the magnets Fe and FeSn, at 1.7 and 2.6 times the measured."}, "notes": ["BoltzTraP2 interpolated the bands from 1224 irreducible k-points. The sums over the Fermi surface are at 300 K, without spin–orbit coupling. The plasma frequency is Drude's, unscreened. All electrons are taken to have one mean free path λ, which isn't calculated. Correlations that make electrons heavier are left out.", "These are the figures of the magnetic order that is given, and can change much with that order.", "The remaining notes are on the crystal's structure and ground state.", "r²SCAN can give a metal moments that are too large, or that the real one lacks, and can choose the wrong order."], "values": {"plasma_frequency_eV": 2.36, "rms_fermi_velocity_1e5_m_per_s": 3.48, "resistivity_times_mean_free_path_1e-16_ohm_m2": 33.7, "lowest_plasma_frequency_eV": 2.03, "highest_plasma_frequency_eV": 2.6, "resistivity_times_mean_free_path_along_best_axis_1e-16_ohm_m2": 29.7, "resistivity_times_mean_free_path_along_worst_axis_1e-16_ohm_m2": 42.1, "spin_polarisation_of_current_percent": -22}, "structure": {"cell": {"a": 19.21, "b": 4.292, "c": 10.147, "beta": 116.05}, "sites": [["Sr", "4i", 0.2298, 0, 0.1488], ["Sr", "4i", 0.378, 0, 0.6225], ["Ca", "2a", 0, 0, 0], ["Ca", "4i", 0.073, 0, 0.6982], ["Zn", "4i", 0.3974, 0, 0.0678]], "relaxed_in": "r²SCAN", "starting_structure": "a calculated one from the Alexandria database"}, "ground_state": {"method": "r²SCAN", "program": "dft", "energy_above_hull_meV_per_atom": 42, "magnetic_order": "ferromagnetic", "kind_of_order_is_decided_in_this_method": false}, "notes_on_the_results": {"notes": ["The plasma frequency is 2.60 eV along b, 2.41 at 26° from [101] and 2.03 at 11° from [10−1], with a root mean square of 2.36.", "The resistivity times λ is 29.7 × 10⁻¹⁶ Ω m² along b, 31.5 at 27° from [101] and 42.1 at 10° from [10−1], with a harmonic mean of 33.7.", "The mean plasma frequency is 1.47 eV for the majority spin and 1.84 eV for the minority spin, which add in squares. In these sums the two spins have 0.29 and 0.44 states per eV and atom, with root-mean-square velocities of 3.45 and 3.50 × 10⁵ m/s. With one relaxation time, the current's spin polarisation is 22%, in favour of the minority spin."]}, "run_times": {"this_property": ["r²SCAN single point with band energies, 7 runs (9 atoms, 240 k-points, spin-polarised): from 51 s (bands at 176 k-points) to 94 s (bands at 1,224 k-points) on 16 vCPUs (AMD EPYC), summing to 8.2 min.", "BoltzTraP2, band interpolation and Boltzmann transport, 4 runs (9 atoms): from 4 s (13 bands, 64 irreducible k-points) to 12 s (14 bands, 1,224 irreducible k-points) on 4 vCPUs (AMD EPYC), summing to 25 s.", "Together these used 2.2 vCPU-hours."]}}